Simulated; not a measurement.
{"formula": "ScZr3", "space_group": "Pmmn", "property": "optical response and colour of a metal", "method": {"name": "r²SCAN", "program": "dft", "known_error": "In our tests on 21 metals, its reflectance near 633 nm missed the measured one by 4 percentage points in the median, but by 19 to 28 in copper, TiN and AuAl₂, and in an earlier test by 38 in VN."}, "notes": ["The spectrum is that of independent particles, without local fields or spin–orbit coupling. The free electrons' damping isn't calculated, but taken as 0.1 eV. The transitions between bands are smeared by 0.1 eV, and their lifetimes, which would smooth peaks and dips, are left out.", "A reflectance is a flat surface's at normal incidence, and the colour is that of its mirror reflection in daylight. They and ε are means over polarisations. The film is free-standing and has that mean ε, and the sunlight is AM1.5G. The sphere is far smaller than the wavelength, and a value for a range is a mean over photon energy.", "The lowest plasmon is taken as the first energy at which ε₁ rises through zero with an ε₂ under 2, or under 5 if that zero is sharp. The strongest peak of energy loss can lie far higher."], "structure": {"origin_choice": 2, "cell": {"a": 5.121, "b": 6.518, "c": 5.65}, "sites": [["Sc", "2a", 0.25, 0.25, 0.1648], ["Zr", "2b", 0.25, 0.75, 0.1669], ["Zr", "4e", 0.25, 0.0013, 0.6674]], "relaxed_in": "r²SCAN", "starting_structure": "a calculated one from the Open Quantum Materials Database"}, "values": {"unscreened_plasma_energy_of_free_electrons_eV": 3.14, "least_unscreened_plasma_energy_over_polarisations_eV": 2.95, "polarisation_of_plasmon_and_onset": "along b", "lowest_plasmon_eV": 7.19, "interband_onset_eV": null, "reflectance_percent": {"450 nm": 60, "550 nm": 61, "633 nm": 60, "650 nm": 60}, "permittivity_at_633_nm": {"ε1": -0.99, "ε2": 27}, "interband_ε2": {"0.5 eV": 56, "0.75 eV": 52, "1 eV": 45, "1.25 eV": 35, "1.5 eV": 29, "2 eV": 27, "3 eV": 15, "5 eV": 7.3}, "plasmonic_quality_−ε1/ε2_at_633_nm": 0.04, "colour_CIELAB": {"L*": 82, "a*": -1, "b*": 1, "C*": 1}, "sunlight_absorbed_by_an_opaque_piece_percent": 39, "daylight_through_a_10_nm_film_percent": 17, "width_of_hyperbolic_range_eV": 0.0, "absorption_of_a_small_sphere_in_water_um2_per_um3": {"400 to 700 nm": 12, "700 to 1350 nm": 4.3}, "mean_interband_ε2_from_800_to_2500_nm": 43}, "ground_state": {"method": "r²SCAN", "program": "dft", "energy_above_hull_meV_per_atom": 10, "magnetic_order": "none"}, "notes_on_the_results": {"notes": ["The free electrons' plasma energy is 3.14 eV (3.1 along a, 3.4 along b and 2.9 along c). The plasmon is given for light polarised along b, where the crystal conducts best. That polarisation's ε₁ first rises through zero at 0.60 eV, but with an ε₂ of 47 that is too damped to count as a plasmon. The lowest zero that is sharp, or has little loss, is the plasmon at 7.19 eV. By axis, the lowest plasmons are: none under 8 eV (a zero at 0.45 eV is too damped) along a, 7.19 eV (a zero at 0.60 eV is too damped) along b and 7.23 eV (a zero at 0.58 eV is too damped) along c.", "For light polarised along b, the ε₂ of the transitions between bands is already over 1 at 0.3 eV, the lowest energy that is looked at, so no onset is given. A clear window, in which it stays under 1 just above the plasmon, is looked for only where the plasmon lies under 5 eV.", "At 633 nm, by axis, ε is −13 + 29i along a, 4.9 + 25i along b and 4.9 + 27i along c. Depending on the polarisation, it reflects 68% along a, 55% along b and 56% along c, a contrast of 14 points by the unrounded values.", "The absorption of a small sphere of it in water has no strong, clear peak between 0.5 and 5 eV, but rises to 72 μm² per μm³ by 5 eV. The sphere's plasmon needs ε₁ near −3.5 and a small ε₂.", "From 0.90 eV to 2.21 eV, ε₁ is negative for one polarisation and positive for another, and that is the widest of several such stretches. But to count as hyperbolic it has to be larger in size than ε₂ in both, and no such range is 0.05 eV wide. Within that stretch it comes nearest at 1.80 eV, where ε is −11 + 37i along a, 5.2 + 25i along b and 7.3 + 25i along c."]}, "run_times": {"this_property": ["r²SCAN single point with independent-particle optics (8 atoms, 336 k-points, 168-point k-mesh for the optics, 141 bands, k·p interpolation between the k-points): 95 s on 4 vCPUs (AMD EPYC)."]}}